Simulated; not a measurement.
{"formula": "La2AuAl7", "space_group": "P4mm", "property": "Mössbauer parameters", "of": {"nucleus": "197Au"}, "method": {"name": "r²SCAN", "program": "dft", "known_error": "Those of linear gold(I) were 11 to 38% too small, and those of square-planar gold(III) up to 1.9 mm/s off, most of all where the measured one is near zero."}, "notes": ["Spin–orbit coupling is left out, which can move the gradients at and beside Au. In our tests it moved some heavy elements' by next to nothing, and Bi's in Bi₂Se₃ by over half.", "The line was fitted to shifts from −1.47 to +2.45 mm/s, so one outside that range may be further off."], "structure": {"cell": {"a": 4.366, "c": 11.027}, "sites": [["La", "1a", 0, 0, 0], ["La", "1b", 0.5, 0.5, 0.4948], ["Au", "1a", 0, 0, 0.6231], ["Al", "1a", 0, 0, 0.396], ["Al", "1b", 0.5, 0.5, 0.1187], ["Al", "1b", 0.5, 0.5, 0.8874], ["Al", "2c", 0.5, 0, 0.2543], ["Al", "2c", 0.5, 0, 0.7467]], "relaxed_in": "r²SCAN", "starting_structure": "a guess, made by putting other elements into another crystal's structure, and relaxing or resizing it with learned potentials"}, "values": {"sites": {"Au": {"isomer_shift_mm_per_s": null, "quadrupole_splitting_mm_per_s": 0.12, "Vzz_1e21_V_per_m2": 1.17, "asymmetry": 0, "Vzz_axis": "along c (towards a neighbouring Al)"}}}, "ground_state": {"method": "r²SCAN", "program": "dft", "energy_above_hull_meV_per_atom": 0, "magnetic_order": "none"}, "notes_on_the_results": {"notes": ["The parameters are for atoms at rest. Velocities are for the γ ray of 77.3 keV. The splitting has the sign of eQVzz, for the ground level's tabulated quadrupole moment Q of +547 mb (Stone, IAEA, INDC(NDS)-0833, 2021).", "At Au the isomer shift comes out as +4.86 mm/s.", "At Au, a coarser mesh of k-points changes the quadrupole splitting by 0.02 mm/s.", "By Löwdin's projections in the DFT code, Au's d orbitals hold 9.53 electrons, and dxy + dx²−y² − (dxz + dyz)/2 − dz² is −0.01, with z along the axis of Vzz. These counts move charge from anions to cations, so they compare only between sites with like neighbours, and to about 0.03 electron. A positive imbalance makes Vzz more positive, but uneven p orbitals, which aren't counted, often outweigh it.", "The isomer shift is against a source in Pt, from the density at the nucleus by a straight line that is fitted to the measured shifts of 12 sites. It misses those by nearly a fifth of their range, so the shift isn't given as a value."]}, "run_times": {"this_property": ["r²SCAN single point with electric field gradients (10 atoms, 1,960 k-points): 58 s on 4 vCPUs (Intel Xeon).", "r²SCAN single point with electric field gradients on a coarser k-mesh as a check (10 atoms, 968 k-points): 46 s on 4 vCPUs (Intel Xeon).", "r²SCAN single point (10 atoms, 384 k-points): 20 s on 4 vCPUs (AMD EPYC).", "Together these used 8.3 vCPU-minutes."]}}